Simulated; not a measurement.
{"formula": "Zr3Si2", "space_group": "P4/mbm", "property": "electron–phonon coupling and superconductivity", "method": {"name": "Harmonic phonons and their coupling to the electrons by linear response in r²SCAN, without spin–orbit coupling, and then the isotropic Eliashberg equations, with an assumed μ* of 0.13, the conventional value (arXiv:cond-mat/9604124), which we take at the phonons' root mean square energy", "program": "dft", "known_error": "In our tests on 39 superconductors it gave 0.3 to 5.5 times the measured transition temperature, and typically 1.3 times, on 20 its λ was typically 1.5 times the value inferred from experiment, and a few metals that hardly superconduct, or don't, got transitions of up to 12 K."}, "notes": ["The mesh of phonons stands for a supercell 12 Å wide. The electrons' smearing of 0.4 eV, with which the phonons were calculated, can hide a weak charge-density wave. For the sums over the Fermi surface, the phonons and their coupling were interpolated onto a much denser mesh.", "Our own script gets the gap at 0 K, which is Δ and not 2Δ, from the isotropic transition by Mitrović's fit, the coherence length from that gap, and the penetration depth from λ and the plasma energy, as means over directions for a crystal without defects."], "caution": "Some of these results are doubtful; see the notes after them.", "structure": {"cell": {"a": 7.106, "c": 3.707}, "sites": [["Zr", "2a", 0, 0, 0], ["Zr", "4h", 0.1739, 0.6739, 0.5], ["Si", "4g", 0.3781, 0.8781, 0]], "relaxed_in": "r²SCAN", "starting_structure": "a calculated one from the Materials Project"}, "values": {"electron_phonon_coupling_lambda": 0.41, "lambda_by_the_element_that_moves": {"Zr": 0.31, "Si": 0.11}, "three_lowest_branches_share_of_lambda_percent": 19, "most_strongly_coupled_share_of_the_zone_that_gives_half_of_lambda_percent": 46, "superconducting_temperature_K": 0.5, "superconducting_temperature_at_other_mu_star_K": {"0.10": 1.1, "0.16": 0.17}, "superconducting_temperature_anisotropic_K": 0.76, "superconducting_temperature_by_mcmillans_formula_K": 0.57, "superconducting_temperature_by_allen_and_dynes_formula_K": 0.58, "superconducting_gap_meV": 0.077, "london_penetration_depth_nm": 66, "coherence_length_nm": 660, "sommerfeld_coefficient_with_phonon_enhancement_mJ_per_K2_per_mol_of_formula_units": 13, "states_of_both_spins_at_fermi_level_per_eV_per_atom": 0.78, "plasma_energy_eV": 3.5, "root_mean_square_fermi_speed_1e6_m_per_s": 0.34, "coupling_weighted_logarithmic_mean_phonon_energy_meV": 22, "coupling_weighted_root_mean_square_phonon_energy_meV": 26, "lambda_times_mean_square_phonon_energy_meV2": 270, "phonon_energy_below_which_half_of_lambda_lies_meV": 21, "highest_phonon_energy_meV": 50}, "ground_state": {"method": "r²SCAN", "program": "dft", "energy_above_hull_meV_per_atom": 0, "magnetic_order": "none"}, "notes_on_the_results": {"notes": ["The anisotropic transition temperature is from equations that let the gap vary over the Fermi surface, and follow the density of states away from the Fermi level. At a quarter of that temperature, the middle 90% of the states at the Fermi level have gaps of 0.061 to 0.152 meV, a spread of 86% of their mean. With a transition under 1 K, that spread is unsure, and isn't among the values.", "With an eighth of the points on the mesh for the Fermi surface, λ comes out within 1%, and the transition within 0.1 K. The full mesh's density of states is within 3% of the converged one. The phonons' own mesh wasn't refined. At q = (0.5, 0, 0) and q = (0.5, 0, 0.5) in the reciprocal axes of the cell that is given, where a distortion would double the primitive cell, the phonons are merely interpolated, so an instability there could be missed."]}, "run_times": {"this_property": ["r²SCAN single point, 2 runs (10 atoms): 5 s (48 k-points) and 11 s (450 k-points) on 4 vCPUs (AMD EPYC).", "r²SCAN relaxation (10 atoms, 192 k-points, 2 steps): 10 s on 4 vCPUs (AMD EPYC).", "r²SCAN DFPT electron–phonon coupling with its ground state, Boltzmann resistivity and Eliashberg equations (10 atoms, 216 k-points, 8-point q-mesh, 4,096-point fine k- and q-mesh): 46 min on 60 vCPUs (Intel Xeon).", "Together these used 46 vCPU-hours."]}}